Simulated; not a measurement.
{"series": "on α-cristobalite SiO₂(101) with 4.9 single silanols per nm²: first HfCp(NMe₂)₃ binds at O–H and loses NMe₂ as HNMe₂; and in this step H₂O replaces the grafted group's L with OH, releasing HL", "what_changes": "which ligand L reacts", "about": "These values are gathered from the members' own records, and the series may have further members that aren't given here. A pair of members is compared in the methods that have both. The methods disagree on it if two put it in opposite orders, each by more than any stated margin, and it's otherwise too close to tell if one is within that margin. Signs are counted likewise. A percentage is null where the mean size is within the margin. Agreement between methods doesn't show that they're right.", "quantities": [{"quantity": "the adsorption energy, in eV", "methods_and_checks": ["Plane-wave PAW DFT on slabs in the DFT code, with no zero-point terms. A learned potential proposed the structures, r²SCAN+rVV10 converged them, and any other method is a single point on those. This sort of step missed our check against measurements. Against 4 measured apparent activation energies, of silanes with silica's OH and of water with Al–CH₃, with zero-point terms added, r²SCAN+rVV10 was off by 0.27 eV on average (31% of their mean size), and too low in 2. On the same structures the error was 0.26 eV (30%) in HSE06-D3(BJ), 0.28 eV (33%) in rev-vdW-DF2, 0.48 eV (56%) in RPBE. Of 5 differences over 0.3 eV between those cases, r²SCAN+rVV10 had the right sign in 3, and was off by 0.45 eV (55%) on average. One reference was measured in supercritical CO₂, and one is our slope through two measured rates. No barrier of a metal precursor, or on a nitride, was checked. As a rough test of energies, one molecule's ligand exchanges in r²SCAN+rVV10 released this share of a whole cycle's measured heat, which includes the film's condensation: 72% for Al₂O₃. RPBE has no dispersion term, so can put a state that dispersion binds, as it does a large adsorbed molecule, far too high. The methods' agreement is therefore also counted without it."], "members": [{"member": "Cp", "note": "Its own record lists a doubt. Its path starts with a bond already parted, so its barrier may be only a later part's.", "r²SCAN+rVV10": -0.79, "HSE06-D3(BJ)": -0.76, "rev-vdW-DF2": -0.72, "RPBE": -0.34, "ωB97M-V": -0.7}, {"member": "NMe₂", "r²SCAN+rVV10": -0.79, "HSE06-D3(BJ)": -0.76, "rev-vdW-DF2": -0.72, "RPBE": -0.34, "ωB97M-V": -0.7}], "agreement": {"margin": 0.03, "all methods but RPBE": {"on_each_member's_sign": {"agree": 2, "disagree": 0}, "on_each_pair's_order": {"agree": 0, "disagree": 0, "too_close_to_tell": 1}}, "all methods": {"on_each_member's_sign": {"agree": 2, "disagree": 0}, "on_each_pair's_order": {"agree": 0, "disagree": 0, "too_close_to_tell": 1}}, "HSE06-D3(BJ) against r²SCAN+rVV10": {"on_each_member's_sign": {"agree": 2, "disagree": 0}, "on_each_pair's_order": {"agree": 0, "disagree": 0, "too_close_to_tell": 1}, "mean_difference": 0.03, "mean_absolute_difference_as_percent_of_the_mean_size": 3.8, "mean_absolute_difference_in_changes_between_members_as_percent_of_their_mean_size": null}, "rev-vdW-DF2 against r²SCAN+rVV10": {"on_each_member's_sign": {"agree": 2, "disagree": 0}, "on_each_pair's_order": {"agree": 0, "disagree": 0, "too_close_to_tell": 1}, "mean_difference": 0.07, "mean_absolute_difference_as_percent_of_the_mean_size": 8.9, "mean_absolute_difference_in_changes_between_members_as_percent_of_their_mean_size": null}, "ωB97M-V against r²SCAN+rVV10": {"on_each_member's_sign": {"agree": 2, "disagree": 0}, "on_each_pair's_order": {"agree": 0, "disagree": 0, "too_close_to_tell": 1}, "mean_difference": 0.09, "mean_absolute_difference_as_percent_of_the_mean_size": 11.4, "mean_absolute_difference_in_changes_between_members_as_percent_of_their_mean_size": null}, "RPBE against r²SCAN+rVV10": {"on_each_member's_sign": {"agree": 2, "disagree": 0}, "on_each_pair's_order": {"agree": 0, "disagree": 0, "too_close_to_tell": 1}, "mean_difference": 0.45, "mean_absolute_difference_as_percent_of_the_mean_size": 57.0, "mean_absolute_difference_in_changes_between_members_as_percent_of_their_mean_size": null}}}, {"quantity": "the reaction energy, in eV", "methods_and_checks": ["Plane-wave PAW DFT on slabs in the DFT code, with no zero-point terms. A learned potential proposed the structures, r²SCAN+rVV10 converged them, and any other method is a single point on those. This sort of step missed our check against measurements. Against 4 measured apparent activation energies, of silanes with silica's OH and of water with Al–CH₃, with zero-point terms added, r²SCAN+rVV10 was off by 0.27 eV on average (31% of their mean size), and too low in 2. On the same structures the error was 0.26 eV (30%) in HSE06-D3(BJ), 0.28 eV (33%) in rev-vdW-DF2, 0.48 eV (56%) in RPBE. Of 5 differences over 0.3 eV between those cases, r²SCAN+rVV10 had the right sign in 3, and was off by 0.45 eV (55%) on average. One reference was measured in supercritical CO₂, and one is our slope through two measured rates. No barrier of a metal precursor, or on a nitride, was checked. As a rough test of energies, one molecule's ligand exchanges in r²SCAN+rVV10 released this share of a whole cycle's measured heat, which includes the film's condensation: 72% for Al₂O₃. RPBE has no dispersion term, so can put a state that dispersion binds, as it does a large adsorbed molecule, far too high. The methods' agreement is therefore also counted without it."], "members": [{"member": "Cp", "note": "Its own record lists a doubt. Its path starts with a bond already parted, so its barrier may be only a later part's.", "r²SCAN+rVV10": 0.14, "HSE06-D3(BJ)": 0.19, "rev-vdW-DF2": 0.09, "RPBE": -0.45, "ωB97M-V": 0.16}, {"member": "NMe₂", "r²SCAN+rVV10": -0.64, "HSE06-D3(BJ)": -0.65, "rev-vdW-DF2": -0.61, "RPBE": -0.98, "ωB97M-V": -0.66}], "agreement": {"margin": 0.03, "all methods but RPBE": {"on_each_member's_sign": {"agree": 2, "disagree": 0}, "on_each_pair's_order": {"agree": 1, "disagree": 0}}, "all methods": {"on_each_member's_sign": {"agree": 1, "disagree": 1}, "on_each_pair's_order": {"agree": 1, "disagree": 0}}, "HSE06-D3(BJ) against r²SCAN+rVV10": {"on_each_member's_sign": {"agree": 2, "disagree": 0}, "on_each_pair's_order": {"agree": 1, "disagree": 0}, "mean_difference": 0.02, "mean_absolute_difference_as_percent_of_the_mean_size": 7.7, "mean_absolute_difference_in_changes_between_members_as_percent_of_their_mean_size": 7.7}, "rev-vdW-DF2 against r²SCAN+rVV10": {"on_each_member's_sign": {"agree": 2, "disagree": 0}, "on_each_pair's_order": {"agree": 1, "disagree": 0}, "mean_difference": -0.01, "mean_absolute_difference_as_percent_of_the_mean_size": 10.3, "mean_absolute_difference_in_changes_between_members_as_percent_of_their_mean_size": 10.3}, "ωB97M-V against r²SCAN+rVV10": {"on_each_member's_sign": {"agree": 2, "disagree": 0}, "on_each_pair's_order": {"agree": 1, "disagree": 0}, "mean_difference": 0.0, "mean_absolute_difference_as_percent_of_the_mean_size": 5.1, "mean_absolute_difference_in_changes_between_members_as_percent_of_their_mean_size": 5.1}, "RPBE against r²SCAN+rVV10": {"on_each_member's_sign": {"agree": 1, "disagree": 1}, "on_each_pair's_order": {"agree": 1, "disagree": 0}, "mean_difference": -0.465, "mean_absolute_difference_as_percent_of_the_mean_size": 119.2, "mean_absolute_difference_in_changes_between_members_as_percent_of_their_mean_size": 32.1}}}]}